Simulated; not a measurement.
{"formula": "HfTa2AlC2", "space_group": "P6_3/mmc", "property": "orbital make-up of the electronic states", "method": {"name": "r²SCAN, with Löwdin's projections of the states", "program": "our DFT code", "known_error": "In our tests on 61 crystals, our DFT code and VASP agreed within 0.05 eV on a centre and 1 point on a share nine times in ten, but another choice of orbitals often changes a share by 10 to 60% of itself, and typically moves a centre by 0.1 eV, or by 0.3 for an early metal's d and 0.7 for a metal's p."}, "notes": ["Our DFT code projects the states on free atoms' orbitals, made orthogonal by Löwdin's method, and our own script averages over energy, so counts and shares are approximate.", "A shell's centre is the mean energy of the middle 80% of its filled states, over all its element's atoms, and its marks are the means around their 10% and 90% points. Its count includes its share of the bonds, so a formally empty shell has one too.", "Energies are from the Fermi level, and states are counted down to −17 eV. A shell may have gaps between its marks, so its centre is a mean and needn't be a level. Weight in a distant band can pull a mark far out, and the centre too.", "Densities of states are of both spins, and are converged to about 5%, except beside narrow peaks and in dips. Those at the Fermi level are averaged over about 0.1 eV, so beside a steep edge they take in its tail.", "The rest of the states lies in shells that aren't named, such as most elements' outer s, or in no orbital, as between the atoms. Most metals' empty p shells aren't projected on, so their neighbours' counts and shares take in part of that weight.", "These states are calculated without spin–orbit coupling, which would split Hf 5d and Ta 5d."], "structure": {"cell": {"a": 3.146, "c": 19.189}, "sites": [["Hf", "2a", 0, 0, 0], ["Ta", "4f", "1/3", "2/3", 0.1356], ["Al", "2b", 0, 0, 0.25], ["C", "4f", "1/3", "2/3", 0.5733]], "relaxed_in": "r²SCAN", "starting_structure": "a calculated one, made by putting other elements into a structure from the Materials Project or the Crystallography Open Database and relaxing it with the learned potential PET-OMat"}, "values": {"filled_shells": {"Hf 5d": {"electrons_per_atom": 2.9, "centre_eV": null, "lower_mark_eV": null, "upper_mark_eV": -1.3}, "Ta 5d": {"electrons_per_atom": 3.9, "centre_eV": -3.29, "lower_mark_eV": null, "upper_mark_eV": -0.7}, "Al 3p": {"electrons_per_atom": 2.2, "centre_eV": -3.22, "lower_mark_eV": -7.0, "upper_mark_eV": -1.5}, "C 2p": {"electrons_per_atom": 3.3, "centre_eV": -4.34, "lower_mark_eV": -6.3, "upper_mark_eV": -2.6}}, "states_at_the_fermi_level_per_eV_per_atom": 0.25, "mean_states_per_eV_per_atom_in_ranges_from_the_fermi_level": {"−1.5 to 0 eV": 0.28, "−0.3 to 0 eV": 0.25, "0 to 0.3 eV": 0.29, "0 to 1.5 eV": 0.34}, "shares_at_the_fermi_level_percent": {"Ta 5d": 65, "C 2p": 16, "Hf 5d": 10, "Al 3p": 5, "the rest": 4}, "states_at_the_fermi_level_per_eV_per_atom_of_its_element": {"Hf 5d": 0.15, "Ta 5d": 0.48, "Al 3p": 0.068, "C 2p": 0.12}}, "ground_state": {"method": "r²SCAN", "program": "our DFT code", "energy_above_hull_meV_per_atom": 2, "magnetic_order": "none"}, "notes_on_the_results": {"notes": ["Part of Hf 5d lies far down, among the s bands, which pull its lower mark down to −11.2 eV, and can pull its centre too, which comes out at −4.53 eV, so neither is given as a value.", "Part of Ta 5d lies far down, among the s bands, which pull its lower mark down to −7.9 eV, so that isn't given as a value.", "Within 1.5 eV of the Fermi level the density of states, per eV and atom and averaged over about 0.1 eV, is highest (0.68) at the upper end of that range. Within 1.5 eV of the Fermi level it is lowest (0.14) at +0.65 eV."]}, "run_times": {"this_property": ["Our DFT code, r²SCAN single point with density of states (12 atoms, 507 k-points, 2,304-point k-mesh for the density of states): 17 s on 16 vCPUs (AMD EPYC)."]}}